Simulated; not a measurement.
{"what": "Modifying a surface, as before an etch: added O, on 4H-SiC(000-1), with one H on each top C atom", "coverage": "6 O atoms in the cell, which is 6.1 per nm², or 1/2 for each (1×1) cell of the unreconstructed face", "series": "The coverage changes, through 1, 2, 6, 12 and 24 in the cell.", "method": "Plane-wave PAW DFT in our DFT code, with a smooth cutoff centred on 570 eV, a Γ-centred 3×3 mesh, a dipole correction, and Gaussian smearing of 0.02 eV, extrapolated to zero. Slabs and gases were relaxed in r²SCAN+rVV10. RPBE, rev-vdW-DF2 and HSE06 are single points on the r²SCAN+rVV10 structures and lattice, and of those only rev-vdW-DF2 has dispersion. The cell keeps the untreated lattice, so a modified layer can be strained. Energies have no zero-point, thermal or spin–orbit terms, and none is a barrier. Each slab's energy had a search for lower electronic states, spin-polarised ones included (a lighter one in HSE06). Each gas is the lowest of a few shapes, in each functional's own lowest spin, which needn't be the measured ground state.", "starting_surface": "C₄₈H₂₄Si₄₈, over 98.3 Å². The slab was cut from the bulk crystal, with 4 bilayers and an H-capped back. The lowest bilayer and its H are held. It ends on a hexagonally stacked bilayer, which is one of this polytype's two sorts of terrace.", "search": "Basin hopping with short anneals, on the learned potentials PET-MAD-XS and PET-MAD-S (1.6), which have no spin, tried 8,679 structures, with the added atoms on the surface, in its bonds and beneath it. From the lowest, 200 more were tried on another learned potential. The lowest structures at a neighbouring coverage (after a further search) were also tried here, first on a learned potential. The structure shown was missed by this coverage's own search, and found by a further search from a neighbouring coverage's lowest. The surface's own atoms could move, but none was added or lost. A structure didn't count if a molecule had come off, if two like added atoms had bonded, if one lay among the held atoms, or if it stood over 6 Å above the starting top. DFT calculated 17 of them and relaxed 15, with PET-MAD-S choosing the optimiser's steps. DFT ranked them without spin, apart from the few that had a search for lower states, and then tried 8 of the others again with spin. The lowest in this cell needn't be the real surface's form, nor one that it can reach.", "known_errors": "This kind's check against measurements passed for structures, and missed for energies and levels. In r²SCAN+rVV10, 25 bond lengths of adatoms on metals, Si and Ge were off by a mean 1.3% (0.03 Å), and the commonest site was right in all 30 layers, though for I on Ni(100) the lowest structure was a rebuilt one, and not the measured overlayer. It overbound H, O, Cl and I on metals by a mean 12% of the bond to the free atom (0.41 eV in 14 cases, against a mark of 8%), and by 28% in the four with a halogen. On those 14, rev-vdW-DF2 erred by 12% and RPBE by 5%. They take the lowest calculated coverage, which can be below the measured one. In r²SCAN+rVV10, eight changes of a work function, ionisation energy or electron affinity were off by a mean 38% (0.51 eV, against a mark of 25%), and 11 of 12 measured signs were right. The largest error was 87% (2.6 eV), for O on diamond, where the search found a rebuilt layer that the real surface needn't have. No binding energy was checked on a semiconductor. Against nine measured enthalpies of reactions among main-group gases, the bare electronic energies were off by a mean 2% (0.16 eV) in r²SCAN+rVV10, 8% in RPBE, 5% in rev-vdW-DF2 and 2% in HSE06. Against four of tungsten's fluorides, which also lack spin–orbit coupling, r²SCAN+rVV10 overbound by a mean 7% (0.9 eV). Removal energies haven't been checked against measurements, and aren't etch rates. They can jump by several eV between coverages, with how well the hole heals. Of about 1,600 whose remaining atoms another calculation also reached, a fifth were over 10% lower with the rest in its lowest known form. RPBE's removal energies can be far below the others'. In one test each on Si, TiN and HfO₂, relaxing the slabs in RPBE at its own volume raised them by 1, 5 and 19% (up to 0.65 eV), which closed under a fifth of that difference. A second search, twice as hard and from another seed, ended over 0.05 eV a cell above or below the first in 3 of 78 plain overlayers, and in 33 of 76 rebuilt layers. Those 33 differed by a median 3% of the mean reaction energy (0.04 eV), and four by over 10%. On the same structures and one k-point, VASP differed from our DFT code by a mean 0.7% in both 173 reaction energies (0.01 eV) and 100 removal energies (0.03 eV). Lower structures can still have been missed. A rebuilt layer's shift of levels depends on the structure that its search ended in, which all the methods share. In 76 such layers a second search moved it by a mean 22% (0.24 eV) in r²SCAN+rVV10, and by up to 2 eV, with a change of sign. It moved 78 plain overlayers' shifts by a mean 4%, and seven of those by 0.05 to 0.5 eV.", "lowest_structure_in_r²SCAN+rVV10": "Back bonds broken in the cell: 7. Added atoms that lie beneath a neighbour: 2. Atoms other than H, N, O, S and halogens that lie over 1.2 Å from the starting places that they best match: 2 C (up to 3.3 Å; 2 lifted by over 1.5 Å, and at most 2.5) and 1 Si (up to 1.7 Å; 1 lifted by over 1.5 Å, and at most 1.5). New bonds among the surface's own atoms: 1 C–C.", "reaction_energies_eV (negative is downhill)": [{"reaction": "1/2 O₂(g) → O(surface)", "mean_from_the_starting_surface": {"r²SCAN+rVV10": -2.39, "RPBE": -2.01, "rev-vdW-DF2": -2.35, "HSE06": -2.25}, "methods_on_its_sign": "they agree", "mean_from_2_to_6_in_the_cell": {"r²SCAN+rVV10": -2.52, "RPBE": -2.17, "rev-vdW-DF2": -2.46, "HSE06": -2.39}}, {"reaction": "O(g) → O(surface)", "mean_from_the_starting_surface": {"r²SCAN+rVV10": -5.22, "RPBE": -4.91, "rev-vdW-DF2": -5.43, "HSE06": -4.96}, "methods_on_its_sign": "they agree"}, {"reaction": "H₂O(g) → O(surface) + H₂(g)", "mean_from_the_starting_surface": {"r²SCAN+rVV10": 0.1, "RPBE": 0.35, "rev-vdW-DF2": 0.08, "HSE06": 0.37}, "methods_on_its_sign": "they agree"}], "taking_off_an_atom": {"about": "The energy to take one atom of the surface into the gas, alone or with ligands from within 5 Å. PET-MAD-S ranked up to 12 unlike atoms that have enough within that reach, mostly with only their own and the nearest others, and DFT relaxed what the easiest of those left behind. That had no further search, so each value is an upper bound on its reaction's energy in this cell. A lone atom was taken from a modified site. Bonds and moves are net changes, since a like atom can drop into the hole. Only these products were tried.", "from_this_surface": [{"leaves_as": "Si(g)", "its_unpaired_electrons_in_r²SCAN+rVV10": 2, "energy_eV": {"r²SCAN+rVV10": 9.97, "RPBE": 8.63, "rev-vdW-DF2": 9.64, "HSE06": 9.71}, "methods_on_the_sign": "they agree", "bonds_cut": {"C–Si": 1, "Si–O": 3}, "net_bonds_gained_by_the_rest": {"C–C": 1, "Si–O": 2, "C–Si": -2}, "atoms_tried": 4, "largest_move_of_the_rest_Å": 2.25, "with_the_rest_in_its_lowest_known_form": {"about": "Another calculation reached a lower structure of the remaining atoms, by taking Si off the surface with added O (6 in the cell), in another structure of that surface. Getting there from this one may take several hops, which weren't calculated.", "energy_eV": {"r²SCAN+rVV10": 9.46, "RPBE": 8.04, "rev-vdW-DF2": 8.67, "HSE06": 9.25}}}, {"leaves_as": "CO₂(g)", "its_unpaired_electrons_in_r²SCAN+rVV10": 0, "energy_eV": {"r²SCAN+rVV10": -0.2, "RPBE": -0.87, "rev-vdW-DF2": -0.29, "HSE06": -0.41}, "methods_on_the_sign": "they agree", "bonds_cut": {"C–O": 1, "O–H": 1}, "net_bonds_gained_by_the_rest": {"O–H": 1}, "its_ligands": "It had 2 of its 2 ligands already.", "atoms_tried": 10, "largest_move_of_the_rest_Å": 2.61}], "from_the_starting_surface": [{"leaves_as": "Si(g)", "its_unpaired_electrons_in_r²SCAN+rVV10": 2, "energy_eV": {"r²SCAN+rVV10": 12.43, "RPBE": 11.65, "rev-vdW-DF2": 12.36, "HSE06": 12.65}, "methods_on_the_sign": "they agree", "bonds_cut": {"C–Si": 4}, "atoms_tried": 1, "largest_move_of_the_rest_Å": 0.59, "with_the_rest_in_its_lowest_known_form": {"about": "Another calculation reached a lower structure of the remaining atoms, by taking SiH₄ off the surface with added H (4 in the cell). Getting there from this one may take several hops, which weren't calculated.", "energy_eV": {"r²SCAN+rVV10": 11.87, "RPBE": 10.19, "rev-vdW-DF2": 10.94, "HSE06": 11.71}}}], "gave_no_value": ["SiO"]}, "the_modified_layer": {"about": "All in r²SCAN+rVV10, as means over each group. For the surface's own atoms, two numbers are the values before and after the modification. Bonds are judged by distance. A back bond joins two of the starting surface's atoms, other than H and terminal groups, and counts as broken once it's 25% longer or another atom has gone into it. ICOHP (more negative for a stronger covalent bond, and not a bond energy) and the bond order ICOBI come from our DFT code's own, still provisional projection, and compare only between bonds of the same elements. Bader's charges are left out where their basins are in doubt. Löwdin's depend on the projection, and show only trends.", "added_atoms": [{"atoms": "1 O, bonded to 1 C and 1 Si", "height_over_those_Å": 0.74, "Bader_charge_e": -1.4, "Löwdin_charge_e": -0.6, "O–Si": {"length_Å": 1.645, "ICOHP_eV": -8.82, "ICOBI": 0.76}, "O–C": {"length_Å": 1.436, "ICOHP_eV": -11.12, "ICOBI": 0.93}}, {"atoms": "1 O, bonded to 1 C and 1 Si, with at least one of those over 0.6 Å above it", "height_over_those_Å": 0.15, "Bader_charge_e": -1.42, "Löwdin_charge_e": -0.51, "O–Si": {"length_Å": 1.664, "ICOHP_eV": -8.27, "ICOBI": 0.69}, "O–C": {"length_Å": 1.321, "ICOHP_eV": -15.38, "ICOBI": 1.07}}, {"atoms": "1 O, bonded to 1 C and 1 H", "height_over_those_Å": -0.02, "Bader_charge_e": -1.15, "Löwdin_charge_e": -0.46, "O–C": {"length_Å": 1.346, "ICOHP_eV": -14.37, "ICOBI": 1.06}, "O–H": {"length_Å": 0.965, "ICOHP_eV": -8.81, "ICOBI": 0.78}}, {"atoms": "1 O, bonded to 1 C", "height_over_those_Å": 0.2, "Bader_charge_e": -1.26, "Löwdin_charge_e": -0.46, "O–C": {"length_Å": 1.205, "ICOHP_eV": -21.83, "ICOBI": 1.7}}, {"atoms": "1 O, bonded to 2 Si", "height_over_those_Å": 0.52, "Bader_charge_e": -1.69, "Löwdin_charge_e": -0.8, "O–Si": {"length_Å": 1.671, "ICOHP_eV": -8.36, "ICOBI": 0.74}}, {"atoms": "1 O, bonded to 3 Si, with at least one of those over 0.6 Å above it", "height_over_those_Å": 0.07, "Bader_charge_e": -1.73, "Löwdin_charge_e": -0.72, "O–Si": {"length_Å": 1.811, "range_Å": [1.75, 1.87], "ICOHP_eV": -6.14, "ICOBI": 0.56}}], "lowest_and_highest_added_atom_over_the_starting_top_Å": [-1.2, 1.86], "mean_distance_to_the_nearest_like_added_atom_Å": {"O": 2.4}, "the_surface's_atoms": [{"atoms": "1 lifted C, bonded to 1 O of the added atoms", "rise_Å": 1.56, "Bader_charge_e": [-2.19, 0.54], "change_of_Löwdin_charge_e": 0.93, "back_bonds_an_atom": {"before": 3.0, "kept": 0.0, "broken": 3.0, "new": {"C": 1.0}}}, {"atoms": "1 lifted C, bonded to 3 O of the added atoms", "rise_Å": 2.51, "Bader_charge_e": [-2.19, 2.36], "change_of_Löwdin_charge_e": 1.76, "back_bonds_an_atom": {"before": 3.0, "kept": 0.0, "broken": 3.0}}, {"atoms": "4 Si, bonded to 1 O of the added atoms", "rise_Å": -0.04, "Bader_charge_e": [2.91, 2.99], "change_of_Löwdin_charge_e": 0.15, "back_bonds_an_atom": {"before": 4.0, "kept": 3.0, "broken": 1.0}, "kept_back_bonds": {"to": "C", "length_Å": [1.879, 1.863], "ICOHP_eV": [-7.16, -7.45], "ICOBI": [0.838, 0.857]}}, {"atoms": "1 lifted Si, bonded to 3 O of the added atoms", "rise_Å": 1.51, "Bader_charge_e": [2.91, 3.17], "change_of_Löwdin_charge_e": 0.51, "back_bonds_an_atom": {"before": 4.0, "kept": 1.0, "broken": 3.0}, "kept_back_bonds": {"to": "C", "length_Å": [1.873, 1.85], "ICOHP_eV": [-7.27, -7.9], "ICOBI": [0.843, 0.906]}}], "broken_back_bonds_in_the_cell": 7}, "levels_eV": {"about": "The edges are the highest filled and lowest empty levels on the mesh, from the vacuum over the top face. The whole slab's are often states of its untreated back, so the upper half's take only levels with a third or more of their weight above about the starting slab's middle, and can jump by 1 eV or more as a level crosses that share. They are a thin slab's, which may be surface states, and aren't the bulk's ionisation energy or electron affinity.", "edges": {"r²SCAN+rVV10": {"before": {"whole_slab": [-4.09, -1.16], "upper_half": [-4.09, -1.16]}, "after": {"whole_slab": [-3.69, -1.5], "upper_half": [-3.69, -1.5]}}, "HSE06": {"before": {"whole_slab": [-4.46, -0.96], "upper_half": [-4.46, -0.96]}, "after": {"whole_slab": [-4.07, -1.3], "upper_half": [-4.07, -1.3]}}}, "rise_of_the_vacuum_level_over_the_held_atoms'_potential": {"r²SCAN+rVV10": 0.2, "RPBE": 0.2, "rev-vdW-DF2": 0.2, "HSE06": 0.22}}, "other_structures": {"others_that_r²SCAN+rVV10_relaxed_to_within_0.01_to_0.2_eV_a_cell": 2, "some_with_other_sites_or_bonds (which needn't be the next lowest)": [{"r²SCAN+rVV10_energy_above_this_one_eV_a_cell": 0.25, "added_atoms": "3 O bonded to 1 C and 1 Si; 1 O bonded to 1 C; 1 O bonded to 2 Si; 1 O bonded to 3 Si, with at least one of those over 0.6 Å above it. Broken bonds of the surface's own: 8. New ones: 1."}, {"r²SCAN+rVV10_energy_above_this_one_eV_a_cell": 0.51, "added_atoms": "2 O bonded to 1 C; 2 O bonded to 1 C and 1 Si, with at least one of those over 0.6 Å above it; 2 O bonded to 3 Si. Broken bonds of the surface's own: 6."}]}, "structure": {"about": "Relaxed in r²SCAN+rVV10, in Cartesian Å, and without its 70 deepest atoms.", "cell": [[10.652, 0.0, 0.0], [-5.326, 9.225, 0.0], [0.0, 0.0, 30.0]], "added": ["O 10.10 0.71 14.61", "O 5.86 7.98 14.35", "O 3.82 0.33 13.62", "O 1.32 0.70 13.50", "O 2.80 1.59 11.58", "O 4.98 9.21 11.54"], "others": ["H 9.51 0.12 15.09", "C -4.87 9.16 14.15", "H 0.16 8.34 13.66", "H 5.79 0.86 13.64", "C 5.17 0.06 13.20", "H -2.33 7.19 12.85", "H 0.02 2.97 12.76", "H 5.30 6.23 12.75", "H 7.98 4.62 12.75", "H 2.66 4.57 12.75", "H 0.01 6.12 12.74", "H 2.67 7.66 12.74", "H 8.01 1.55 12.74", "H 5.30 3.07 12.74", "Si 2.57 0.16 12.56", "C -2.58 7.67 11.88", "C 5.28 0.03 11.67", "C 0.04 2.95 11.66", "C 5.31 6.23 11.66", "C -2.67 4.64 11.65", "C 2.67 4.56 11.65", "C 0.01 6.12 11.64", "C 2.63 7.67 11.64", "C 7.97 1.55 11.64", "C 5.31 3.10 11.64", "Si -3.56 6.24 11.07", "Si -0.88 4.57 11.05", "Si 7.08 0.00 11.04", "Si 7.10 3.10 11.04", "Si 4.45 4.65 11.04", "Si 1.77 6.12 11.03", "Si -0.88 7.67 11.03", "Si 9.74 1.46 11.02", "Si 4.40 7.73 11.01", "Si 1.77 3.04 11.01", "Si 4.51 1.58 10.95", "C -3.55 6.17 9.18", "C 1.79 3.06 9.17", "C -0.88 4.60 9.16", "C -0.89 7.68 9.16", "C 1.76 9.22 9.16", "C 4.44 4.62 9.15", "C 9.76 1.53 9.15", "C 7.10 3.08 9.15", "C 1.77 6.14 9.15", "C 4.43 7.69 9.15", "C 4.44 1.55 9.13", "C 1.78 0.00 9.11", "Si -2.70 7.74 8.54", "Si -5.27 9.22 8.54"]}, "run_times": ["r²SCAN+rVV10 relaxation of the starting surface in our DFT code, with other functionals' single points (120 atoms): 1,054 s on 16 vCPUs (Intel Xeon).", "r²SCAN+rVV10 relaxations of a gas in our DFT code, with other functionals' single points, 6 runs (1 to 3 atoms): 29 to 800 s each on 8 vCPUs (AMD EPYC).", "relaxations with the treatment undone, on the learned potential PET-MAD-S (1.6): 25 s on 16 vCPUs (AMD EPYC).", "r²SCAN+rVV10 relaxations of the surfaces that products leave behind, in our DFT code, with other functionals' single points, 2 runs (119 to 124 atoms): 2,658 to 3,974 s each on 16 vCPUs (AMD EPYC, Intel Xeon).", "HSE06 single points in our DFT code, from r²SCAN+rVV10's states, 2 runs (120 to 126 atoms): 54 to 98 s each on one H100.", "basin hopping on the learned potentials PET-MAD-XS and PET-MAD-S (1.6), 3 runs (126 atoms): 1,550 to 3,000 s each on 16 vCPUs (AMD EPYC, Intel Xeon).", "random changes to structures, with no calculation: 8 s on 4 vCPUs (AMD EPYC).", "relaxations with a learned potential, and not DFT, 2 runs (126 atoms): 2 to 40 s each on one shared H100.", "r²SCAN+rVV10 relaxations of a coverage's candidates in our DFT code, with other functionals' single points, 3 runs (126 atoms): 1,033 to 2,642 s each on 16 vCPUs (AMD EPYC, AMD EPYC 9755)."]}